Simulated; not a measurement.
{"material": "amorphous W₅₁Y₂₀Pd₁₇Al₁₂", "nominal_atomic_percent": {"Al": 12.0, "Pd": 17.0, "W": 51.0, "Y": 20.0}, "how_its_cells_were_made": "The learned potential PET-MAD-S 1.6 cooled 6 melts of about 100 atoms (starting temperature 2900 to 3200 K) at 32 to 35 K/ps, with its pressure corrected to DFT's, to 45% of their starting temperature, and then to 300 K in a few ps. VASP, in r²SCAN at one k-point, without spin, then relaxed each glass's atoms and volume at 0 K. So fast a quench leaves more disorder than a real glass has, and the composition may really crystallise or unmix.", "caution": "Some of these results are doubtful; see the notes after them.", "cell": "Number 5 of 6. One cell's values scatter about the glass's.", "atoms_in_the_cell": {"Al": 12, "Pd": 17, "W": 51, "Y": 20}, "structure": {"method": "A learned potential's quench, relaxed in r²SCAN by VASP.", "cubic_cell_side_angstrom": 12.38, "positions_angstrom": {"Al": [[0.99, 0.87, 7.89], [3.69, 10.88, 4.02], [4.9, 11.85, 1.67], [6.85, 12.34, 9.54], [3.4, 5.71, 11.13], [2.3, 0.14, 1.27], [5.39, 4.03, 5.73], [9.55, 3.61, 2.94], [4.24, 6.36, 2.95], [7.5, 0.02, 2.57], [11.65, 10.32, 3.8], [1.37, 7.5, 6.74]], "Pd": [[2.0, 6.9, 9.02], [11.7, 10.74, 11.13], [1.27, 11.92, 3.57], [4.94, 9.75, 0.15], [0.64, 5.3, 10.79], [7.05, 2.48, 3.09], [3.24, 11.8, 6.47], [2.14, 10.53, 11.73], [1.21, 0.44, 10.35], [3.93, 3.86, 3.78], [3.78, 7.34, 0.54], [3.15, 3.31, 6.64], [4.44, 2.96, 10.6], [2.08, 2.44, 2.14], [12.36, 11.0, 1.36], [6.19, 0.25, 7.07], [11.49, 2.94, 10.73]], "W": [[6.16, 4.68, 11.24], [10.43, 10.0, 8.42], [11.55, 6.32, 5.92], [7.35, 11.33, 5.02], [3.17, 8.23, 4.66], [4.0, 8.66, 10.0], [7.18, 11.62, 12.36], [11.68, 9.03, 6.36], [3.73, 8.33, 7.36], [11.12, 3.75, 5.14], [5.23, 6.88, 5.48], [5.33, 9.9, 5.96], [7.23, 5.7, 6.57], [9.2, 7.68, 6.98], [10.33, 5.45, 9.9], [10.58, 8.31, 10.83], [7.95, 8.9, 0.14], [8.8, 10.01, 2.89], [8.83, 1.77, 0.97], [11.1, 0.12, 9.14], [9.58, 11.43, 0.81], [11.79, 11.66, 6.41], [0.51, 7.86, 4.14], [6.24, 6.41, 1.09], [9.83, 4.87, 7.29], [6.84, 1.87, 11.81], [7.49, 8.33, 5.16], [6.04, 7.25, 10.87], [9.09, 0.1, 7.48], [6.45, 9.82, 10.35], [7.7, 5.67, 9.19], [11.42, 5.79, 3.23], [6.25, 7.95, 8.08], [11.0, 1.82, 6.89], [8.44, 7.17, 2.31], [9.71, 2.81, 8.8], [6.66, 5.43, 3.59], [8.52, 8.15, 9.56], [4.88, 10.66, 8.41], [8.97, 10.81, 10.36], [9.05, 5.68, 4.67], [11.51, 7.29, 8.58], [7.63, 10.2, 7.72], [12.24, 3.41, 2.86], [9.06, 1.01, 10.68], [10.15, 8.09, 4.25], [7.7, 4.31, 1.12], [8.69, 3.7, 11.09], [9.54, 10.37, 5.68], [1.59, 10.01, 5.47], [8.53, 6.45, 11.86]], "Y": [[3.81, 1.39, 8.35], [1.89, 5.16, 4.95], [11.04, 8.42, 1.35], [4.76, 3.21, 1.32], [6.79, 2.83, 8.6], [1.67, 5.64, 1.59], [1.34, 1.75, 5.07], [0.48, 4.11, 8.11], [4.97, 1.08, 4.58], [2.3, 9.33, 1.98], [5.82, 9.05, 2.79], [4.26, 12.19, 11.14], [4.47, 5.4, 8.36], [1.92, 2.87, 11.46], [10.35, 0.68, 3.83], [1.39, 10.23, 8.74], [1.11, 8.0, 11.35], [11.81, 1.1, 0.39], [8.15, 2.67, 5.62], [10.89, 4.83, 0.49]]}}, "density": {"method": "The volume that VASP's r²SCAN gave after the learned potential's quench.", "known_error": "Against 31 measured amorphous metals it was 3% high on average, and its root-mean-square error in a change was 9%.", "g_per_cm3": 11.6}, "resistivity": {"method": "Calculated by the Kubo–Greenwood formula, in r²SCAN without spin, by our plane-wave PAW DFT code, at 500 eV on a shifted 3×3×3 mesh. The formula's delta function is broadened to a half-width of 0.1 eV at 1/e of its height. The conductivity is averaged over the axes. The structure is VASP's relaxed one, with no thermal motion, so the temperature enters only by the Fermi function. Spin–orbit coupling, localisation beyond the cell, and a real sample's impurities, voids and surfaces are left out.", "known_error": "It narrowly missed our bar on 93 measured amorphous metals with under 40% of Mn, Fe and Co. It was about 10% low on average, and the root-mean-square error of the logarithm was 26% (32% among films), against 53% for one constant. By a split made afterwards, the 71 that are based on transition metals give 21% against 28%, with 83% of clearly different pairs in the right order, where our bar is 85%. All ten that measure over 300 µΩ cm came out at 0.4 to 0.7 of that. Only one of the 93 held nitrogen, and none was a boride or phosphide of an early transition metal.", "at_300_k_microohm_cm": 185.0, "at_other_broadenings_microohm_cm": {"0.05 eV": 187.0, "0.2 eV": 183.0, "0.4 eV": 173.0}, "notes_on_the_results": {"cautions": ["Among the checked alloys that were calculated at 100 to 200 µΩ cm, one constant did as well as this method (22%), so a small difference from another such alloy may not be real."]}}, "density_of_states": {"method": "Our sums over the same levels, in r²SCAN without spin, by our plane-wave PAW DFT code, each broadened by exp(−x²/s²) with s = 0.15 eV, and counting both spins.", "known_error": "It wasn't checked against measurements. A measured Sommerfeld coefficient is larger than the bare one, by the electrons' coupling to vibrations and spins.", "at_the_fermi_level_per_ev_and_atom": 0.68}, "notes_on_the_results": {"caution": ["Some or all of this alloy's cells have partly unmixed, into domains about as wide as a cell. So the values can depend on the cell's size, and needn't be a uniform glass's."]}, "run_times": ["r²SCAN ground state and Kubo–Greenwood sums in our DFT code (100 atoms): 355 s on 16 vCPUs (AMD EPYC)."]}